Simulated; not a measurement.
{"formula": "La2MnPt3Si4", "space_group": "P-4m2", "property": "surface energy and work function", "of": {"face": "(0 0 1)", "terminations": ["half a plane of La, with Pt at 1.28 Å, 2 Si at 2.48 Å, Pt at 3.69 Å, La at 5.00 Å and Si at 6.18 Å beneath it as cut", "half a plane of La, with Si at 1.23 Å beneath it as cut"]}, "method": {"name": "r²SCAN on a slab", "program": "dft", "known_error": "In our r²SCAN tests on four faces of Fe and Ni, work functions were 0.25 to 1.0 eV too low, and Fe's mean surface energy matched measurement; other magnets' are untested."}, "notes": ["The slab was started in the crystal's magnetic order, and no other was tried at the face.", "The surface stress is rough: in our test on one face of a metal, it went from 0.8 to 1.9 N/m with the mesh and the thickness.", "The moments are sizes, for each element's outermost atoms, however deep those lie. Each is within a sphere whose radius is about 0.4 of its atom's shortest bond, so a change in that bond at the face changes the value by that alone.", "The cut leaves half of one plane on each side, and a face that ends in a whole plane can have very different values.", "The cut breaks 22.3 La–Si (3.24 to 3.27 Å), 16.7 La–Pt (3.26 to 3.37 Å), 5.6 La–Mn (3.36 Å) and 5.6 Pt–Si (2.50 Å) bonds per nm², for the two new faces together.", "The slab's two sides differ, so its energy and stress are their means, and any pair of numbers is in the order of the terminations.", "The slab is bare and stoichiometric. A learned potential (PET-OMat) chose its cut and starting positions, from which r²SCAN relaxed it, with its middle held. A reconstruction may have been missed, and no other thickness was tried.", "The values leave out spin–orbit coupling.", "The remaining notes are on the crystal's structure and ground state.", "r²SCAN can give a metal moments that are too large, or that the real one lacks, and can choose the wrong order."], "caution": "The crystal's structure or ground state is in some doubt; see the notes after the results.", "structure": {"cell": {"a": 4.238, "c": 10.215}, "sites": [["La", "2g", 0, 0.5, 0.2553], ["Mn", "1a", 0, 0, 0], ["Pt", "1b", 0.5, 0.5, 0], ["Pt", "2g", 0, 0.5, 0.6182], ["Si", "1c", 0.5, 0.5, 0.5], ["Si", "1d", 0, 0, 0.5], ["Si", "2g", 0, 0.5, 0.8627]], "relaxed_in": "r²SCAN", "starting_structure": "a calculated one from the Alexandria database", "slab": {"atoms": 80, "thickness_A": 20.4, "surface_cell": {"a": 8.46, "b": 8.49, "gamma": 90.0}}}, "values": {"mean_surface_energy_J_per_m2": 1.64, "work_function_eV": [1.89, 2.06], "mean_tensile_surface_stress_averaged_over_directions_N_per_m": 0.6, "outer_atoms_move_out_from_slab_middle_A": [{"La": -0.26}, {"La": -0.37}], "moment_within_spheres_of_topmost_atoms_μB": [{"Mn": 3.64}, {"Mn": 3.56}], "their_moment_within_spheres_in_the_crystal_μB": [{"Mn": 3.63}, {"Mn": 3.63}]}, "ground_state": {"method": "r²SCAN", "program": "dft", "energy_above_hull_meV_per_atom": 0, "magnetic_order": "antiferromagnetic"}, "notes_on_the_results": {"notes": ["Another cut of this face gives 1.64 J/m², as the mean of its two sides.", "The remaining notes are on the crystal's structure and ground state.", "In its magnetic order, a distortion shifts atoms by up to 0.01 Å, which is averaged out in the structure that is given."]}, "run_times": {"this_property": ["The learned potential PET-OMat, first guess at the structure, which DFT may not use (20 atoms): 9 s on 4 vCPUs (AMD EPYC).", "The learned potential PET-OMat, screening and relaxations of candidate slabs, 4 runs: from 48 s (at most 96 atoms, 1 face) to 3.3 min (at most 96 atoms, 9 faces) on 16 vCPUs (AMD EPYC), summing to 6.8 min.", "r²SCAN relaxation in a fixed cell (80 atoms, 16 k-points, spin-polarised, cell with vacuum, 5 steps): 5.6 min on 32 vCPUs (AMD EPYC).", "r²SCAN relaxation in a fixed cell, 3 runs (spin-polarised, cell with vacuum): from 2.2 min (40 atoms, 45 k-points, 4 steps) to 5.8 min (60 atoms, 25 k-points, 6 steps) on 16 vCPUs (AMD EPYC), summing to 13 min.", "r²SCAN single point, 8 runs (spin-polarised): from 79 s (20 atoms, 637 k-points) to 8.4 min (80 atoms, 25 k-points, cell with vacuum) on 16 vCPUs (AMD EPYC), summing to 32 min.", "Together these used 17 vCPU-hours.", "These runs were for 4 cuts of its faces together."]}}